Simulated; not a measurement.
{"formula": "Li2Ca2Si5O13", "space_group": "P-1", "property": "band gap under pressure", "method": {"name": "r²SCAN, from cells of slightly less and more volume with the shape and atoms relaxed, at 0 K", "program": "dft", "known_error": "In our tests of r²SCAN on nine mostly stiff crystals without moments, the gap's dE/d ln V was on average 1.0 eV from the measured one and its dE/dP 7 meV per GPa, though a soft crystal's error per GPa can be many times that."}, "notes": ["The remaining notes are on the crystal's structure and ground state.", "The gap in r²SCAN is typically 20 to 30% too narrow, by our tests."], "structure": {"cell": {"a": 7.506, "b": 7.746, "c": 10.197, "alpha": 83.34, "beta": 68.76, "gamma": 75.87}, "sites": [["Li", "2i", 0.1641, 0.406, 0.248], ["Li", "2i", 0.1808, 0.0759, 0.3646], ["Ca", "2i", 0.0237, 0.1678, 0.105], ["Ca", "2i", 0.4504, 0.8558, 0.8925], ["Si", "2i", 0.1481, 0.2289, 0.7631], ["Si", "2i", 0.2167, 0.6909, 0.5392], ["Si", "2i", 0.2636, 0.7665, 0.2353], ["Si", "2i", 0.3162, 0.4504, 0.9087], ["Si", "2i", 0.3661, 0.2997, 0.4601], ["O", "2i", 0.0267, 0.7629, 0.6691], ["O", "2i", 0.0737, 0.6917, 0.2434], ["O", "2i", 0.1588, 0.059, 0.8682], ["O", "2i", 0.1975, 0.3958, 0.8161], ["O", "2i", 0.2194, 0.8229, 0.3979], ["O", "2i", 0.2198, 0.4961, 0.4935], ["O", "2i", 0.2534, 0.661, 0.9262], ["O", "2i", 0.2786, 0.3283, 0.0515], ["O", "2i", 0.2941, 0.1768, 0.6034], ["O", "2i", 0.2968, 0.9427, 0.1386], ["O", "2i", 0.3497, 0.2232, 0.3282], ["O", "2i", 0.413, 0.6847, 0.5698], ["O", "2i", 0.4478, 0.6, 0.1885]], "relaxed_in": "r²SCAN", "starting_structure": "a calculated one from the Materials Project"}, "values": {"gap_slope_with_pressure_meV_per_GPa": 46.8, "gap_slope_with_log_volume_eV": -3.75, "least_direct_gap_slope_with_log_volume_eV": -3.89, "hydrostatic_bulk_modulus_GPa": 80.1}, "ground_state": {"method": "r²SCAN", "program": "dft", "energy_above_hull_meV_per_atom": 5, "band_gap_eV": 5.58, "magnetic_order": "none"}, "notes_on_the_results": {"notes": ["With 2% less and more volume (steps of 0.02 in ln V), and the shape and atoms relaxed, the pressure changes by +1.67 and −1.54 GPa, which is a bulk modulus of 80.1 GPa. Each 1% of volume changes a by 0.29%, b by 0.46% and c by 0.25%, and the angles too.", "The r²SCAN gap changes by +76 meV when squeezed and by −74 meV when stretched, so dE/d ln V is −3.75 eV and dE/dP is 46.8 meV per GPa.", "The least direct gap changes by +78 meV when squeezed and by −77 meV when stretched, so its dE/d ln V is −3.89 eV and its dE/dP is 48.5 meV per GPa."]}, "run_times": {"this_property": ["r²SCAN relaxation in a fixed cell, 9 runs (44 atoms, 80 k-points): from 40 s (3 steps) to 97 s (6 steps) on 16 vCPUs, summing to 10 min.", "r²SCAN single point with band energies, 3 runs (44 atoms, 18 k-points): from 21 s (bands at 52 k-points) to 34 s (bands at 79 k-points) on 16 vCPUs (AMD EPYC), summing to 88 s.", "Together these used 3.2 vCPU-hours."]}}